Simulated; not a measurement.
{"formula": "GaN", "space_group": "F-43m", "property": "second-order optical susceptibility", "method": {"name": "r²SCAN perturbation theory to third order, for the electrons at low frequency with the ions held", "program": "The DFT code, with our own scripts for the figures over directions", "known_error": "In our tests on 17 crystals with gaps over 1.5 eV in r²SCAN, a main entry was typically 15% from the one measured with infrared light and at worst 3 times it, in NaNO₂, and small entries were far rougher."}, "notes": ["The response has local fields but no excitons, and keeps r²SCAN's own gap, which is about 2.2 eV on its k-mesh, though a mesh can miss the band edges.", "d is half of χ⁽²⁾, in Voigt's notation with x, y and z along a, b and c. Symmetry, and Kleinman's at low frequency, gives the entries that aren't listed, and all change sign in the inverted crystal.", "A powder's d is Kurtz and Perry's root mean square over orientations, which ignores phase matching. The largest d is a size, without its sign.", "A direction in square brackets is a lattice vector's.", "The remaining notes are on the crystal's structure and ground state.", "The gap in r²SCAN is typically 20 to 30% too narrow, by our tests."], "values": {"powder_d_pm_per_V": 4.3, "largest_d_with_pump_and_harmonic_polarised_alike_pm_per_V": 5.88, "light_polarised_for_that_d": "along [111]", "d_pm_per_V": {"d14": 5.09}, "refractive_index": 2.346, "miller_ratio_pm_per_V": 0.047}, "measured": ["Measured: refractive index 2.3 (zincblende, at 1550 nm).", "Measured: refractive index 2.25 (zincblende, at 1550 nm).", "Measured: refractive index 2.5 (zincblende, at 413 nm)."], "structure": {"cell": {"a": 4.498}, "sites": [["Ga", "4a", 0, 0, 0], ["N", "4c", 0.25, 0.25, 0.25]], "relaxed_in": "r²SCAN", "starting_structure": "a calculated one from the Open Quantum Materials Database"}, "ground_state": {"method": "r²SCAN", "program": "dft", "energy_above_hull_meV_per_atom": 7, "magnetic_order": "none"}, "notes_on_the_results": {"notes": ["Miller's ratio is the powder's d over the cube of the mean linear susceptibility. The run bounds its own numerical error at 0.01 pm/V in an entry of d.", "The remaining notes are on the crystal's structure and ground state.", "The crystal lies 7 meV per atom above another structure of this formula, one from the Materials Project in space group P6_3mc."]}, "run_times": {"this_property": ["r²SCAN DFPT Raman tensors and χ⁽²⁾ with their ground state (2 atoms, 7×7×7 k-mesh, 10×10×10 k-mesh for the field's response in a reduced basis): 1.9 min on 16 vCPUs (AMD EPYC)."]}}